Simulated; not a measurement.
{"formula": "TiFe4In", "space_group": "F-43m", "property": "magnetic ground state among collinear orders", "method": {"name": "r²SCAN", "program": "dft", "known_error": "On metals of V to Ni other than oxides and halides in our tests, it told rightly whether a magnet has a net moment or is an antiferromagnet in 82 of 96, made strong magnets' net moments 14% too large on average, and gave moments to 13 of 22 that have no magnetic order. Its competing phases and elements may have used any of our builds. Put on one zero, their energies agreed within 0.13 meV per atom in nine of ten, but about one magnetic run in fifty ended in another state."}, "notes": ["The moments are spins alone, and a site's is that within a sphere whose radius is about 0.4 of its atom's shortest bond.", "Moments that are too large can reverse the polarisation's sign, as they do in iron.", "r²SCAN puts the magnetic metals Cr, Fe and Co too low in energy beside many of their compounds, so one that has been made can seem unstable, most of all where that element is among its competing phases.", "In our tests r²SCAN made most magnetic metals' net moments too large, a few by over half. A weak moment can be several times too large, and even a large one may not be real."], "caution": "Some of these results are doubtful; see the notes after them.", "values": {"magnetic_order": "ferrimagnetic", "kind_of_order_is_decided_in_this_method": true, "net_moment_μB_per_formula_unit": 7.7, "magnetisation_T": 1.08, "site_moments_μB": {"Ti": -1.31, "Fe": 2.49, "In": -0.09}, "spin_polarisation_at_fermi_level_percent": -21, "list_of_orders": [{"order": "the ground state's order (spins opposed in none of the Fe–Fe pairs at 2.45 Å and all of the Fe–Ti pairs at 2.87 Å)", "energy_meV_per_magnetic_atom": 0}, {"order": "spins opposed in 1/4 of the Fe–Fe pairs at 2.45 Å and 3/4 of the Fe–Ti pairs at 2.87 Å (0.7 μB on Ti)", "energy_meV_per_magnetic_atom": 99}, {"order": "spins opposed in 1/3 of the Fe–Fe pairs at 2.45 Å (no moment on Ti)", "energy_meV_per_magnetic_atom": 138}]}, "structure": {"cell": {"a": 6.919}, "sites": [["Ti", "4a", 0, 0, 0], ["Fe", "16e", 0.6254, 0.6254, 0.6254], ["In", "4c", 0.25, 0.25, 0.25]], "relaxed_in": "r²SCAN", "starting_structure": "a calculated one from the Alexandria database"}, "ground_state": {"method": "r²SCAN", "program": "dft", "energy_above_hull_meV_per_atom": 30}, "notes_on_the_results": {"notes": ["By their coarse meshes of k-points, the list's energies can be several meV off.", "The polarisation is averaged over about 0.1 eV, and is negative since it favours the minority spin.", "Spins are parallel out to 2.45 Å, and opposed in all of the Fe–Ti pairs at 2.87 Å.", "This is the lowest state found from ten collinear starts. The list's distances and energies, per Ti or Fe atom, are from rougher runs with fewer k-points, on the structure relaxed from parallel spins. Some spins of a parallel start turned over by themselves, so there is no relaxed parallel state to compare with. The list leaves out further states, from +181 up."]}}